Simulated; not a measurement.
{"formula": "BiCuO2", "space_group": "P2_1/m", "property": "point defect", "of": {"defect": "Cl on O's site", "site": ["O", "2e", 0.7994, 0.25, 0.9205]}, "method": {"name": "r²SCAN+rVV10 supercell at one k-point, searched from several starting structures in PBEsol, relaxed in VASP, given its energies by single points in our DFT code, corrected for its size, and set against HSE06's band edges", "program": "VASP 6.6.1 for the supercells' structures, with our DFT code for their energies, our DFT code for the band edges and the permittivity, and pydefect 0.10.1 for the correction", "known_error": "Twenty donors' levels were 0.15 eV from measured ones on average, but the seven deeper than 0.1 eV were 0.4 off and the worst 1.4; formation energies were 0.5 eV off for Schottky and Frenkel pairs, nearly all in halides, and a like calculation of neutral oxygen vacancies was 0.8 eV off. All those tests but the oxygen vacancies' had VASP's energies for the supercells, and not our DFT code's. The cells weren't relaxed again in our DFT code, which would usually change the energies only slightly. A capture's relaxation and emission peak are more sensitive to that."}, "notes": ["Charges from +1 to −1 were calculated, in a supercell of 64 atoms whose images lie 9.7 Å apart. There, at one mean-value k-point, away from Γ, VASP relaxed twelve defect structures with PBEsol, and then, with r²SCAN+rVV10, the best at each charge that the defect held. A relaxation stops, often at its first step in the second functional, once it is predicted to gain under 4 meV more in the first or 8 meV in the second, and that gain is counted. One that runs out of steps may have up to 50 meV left. The size correction (after Kumagai and Oba) uses a static permittivity of 7 to 37 by axis. Of two sites it is on the one that is lowest at a charge of +1, by 0.15 eV in PBEsol. Its other charges were started only there, and on another site its levels may differ.", "The remaining notes are on the crystal's structure and ground state.", "r²SCAN binds monovalent Cu in oxides too weakly against divalent Cu and the metal, by about 0.1 eV for each Cu atom in our test against measurement. So it makes Cu₂O unstable against CuO and Cu, though the real one is stable.", "r²SCAN+rVV10 puts Cu's and Ag's filled d levels too high, so such a compound's gap is typically 0.8 to 1.5 eV too narrow, and can close."], "caution": "Some of these results are doubtful; see the notes after them.", "values": {"host_band_gap_eV": 1.83, "stable_charges": [1, -1], "transition_levels": [{"charges": "+1/-1", "above_valence_band_eV": 1.5, "below_conduction_band_eV": 0.33}], "formation_energy_with_fermi_level_at_valence_band_top_eV": {"+1": 0.84, "0": 2.66, "-1": 3.85}, "formation_energy_with_fermi_level_in_mid_gap_eV": 1.75, "growth_for_these_energies": {"favours_the_defect": "most", "chemical_potentials_from_elements_at_0_K_eV": {"Cl": -1.87, "O": -1.6}, "in_equilibrium_with": ["the phases into which the crystal would decompose, in its place", "elemental Cu", "solid Bi₂CuO₄ from the Materials Project", "solid CuO from the Materials Project", "solid Bi₂₄O₃₁Cl₁₀ from the Materials Project"]}, "capture_of_a_carrier": {"charge_before": -1, "captures": "hole", "zero_phonon_line_eV": 1.19, "relaxation_energy_eV": null, "mean_phonon_energy_meV": null, "huang_rhys_factor": null, "classical_barrier_to_nonradiative_capture_eV": null, "emission_peak_if_radiative_eV": null, "emission_width_at_300_K_eV": null}}, "structure": {"cell": {"a": 6.019, "b": 3.559, "c": 6.624, "beta": 117.71}, "sites": [["Bi", "2e", 0.0864, 0.25, 0.2723], ["Cu", "2e", 0.4667, 0.25, 0.8393], ["O", "2e", 0.1248, 0.25, 0.6964], ["O", "2e", 0.7994, 0.25, 0.9205]], "relaxed_in": "r²SCAN+rVV10", "starting_structure": "a calculated one from the Materials Project"}, "ground_state": {"method": "r²SCAN+rVV10", "program": "our DFT code", "energy_above_hull_meV_per_atom": 63, "magnetic_order": "none"}, "notes_on_the_results": {"notes": ["Aligned by the mean electrostatic potential, HSE06's valence-band top lies 0.66 eV below r²SCAN+rVV10's, and its conduction-band bottom 0.21 eV above r²SCAN+rVV10's, whose gap is 0.96 eV with the supercell's settings. These values leave out spin–orbit coupling, which narrows the ground state's gap by 0.07 eV. Unless it is said below, a deep level stays put while those edges move, so its depth changes by that edge's shift.", "The formation energies and levels are from single points in our DFT code with r²SCAN+rVV10, at the same k-point, on the structures that VASP relaxed: the perfect cell's and the defect's at charges of +1, 0 and −1. The elements' energies are our DFT code's too, as the chemical potentials are. The structures, the spins, the orbitals that decide which states count and the relaxation that follows a capture are VASP's. So are r²SCAN's own gap and band edges above.", "The level (+1/−1) takes more than one electron at once (negative U), and there the charge 0 lies 0.31 eV higher.", "At a charge of +1, it has 1 Cu at 2.17 Å, where O had 1 Cu at 1.82 Å and 1 Bi at 2.16 Å (of which 1 Bi is now 2.85 Å away), and lies 0.7 Å off the site, and one Cu atom has moved 1.2 Å away from the defect's site. At a charge of −1, it has 3 Cu at 2.68 to 2.83 Å, 3 Bi at 2.72 to 2.96 Å and 6 O at 3.07 to 3.25 Å, where O had 1 Cu at 1.82 Å, 3 Bi at 2.16 to 2.47 Å and 1 O at 2.96 Å (of which 1 Bi is now 4.65 Å away), and lies 2.7 Å off the site.", "These energies put the crystal 63 meV per atom above its competing phases of other formulas, so it is taken as level with them, which narrows the chemical potentials' range or fixes them.", "At a charge of −1 the defect can capture a hole from the valence-band top, which frees 1.19 eV. The energy that the atoms then give to phonons is uncertain, since before they move the captured carrier may lie partly in a band, so it isn't given, and nor is what follows from it. Any error in HSE06's gap passes into these energies. This capture is at the level (0/−1), 1.19 eV above the valence-band top and 0.64 eV below the conduction-band bottom. That isn't among the levels above, since the state at a charge of 0 misses being stable by 0.31 eV where it comes nearest. In that state, with one unpaired electron and 62% of the atoms' spin on one Bi and three Cu, it has 1 Cu at 2.33 Å and 3 Bi at 2.79 to 2.91 Å, where O had 1 Cu at 1.82 Å and 3 Bi at 2.16 to 2.47 Å (of which 1 Bi is now 4.17 Å away), and lies 2.2 Å off the site.", "At a charge of −1 the extra electrons spread widely from each of the search's usual starting structures that settled in PBEsol, whose conduction band lies too low. So four distorted starting structures were relaxed again at a k-point where that band lies 0.46 eV higher. The lowest structure that kept those electrons localised was relaxed in r²SCAN+rVV10 at the usual k-point, and kept them there too.", "Cl₂ and O₂ are taken as no richer than at 1000 K and 1 bar, and all else is at 0 K. No growth is in equilibrium with so unstable a crystal. Its own atoms' chemical potentials are on average 0.06 eV higher than those that are used, and one element's may be many times that, which would shift the formation energies, but not the levels. The supercell's shape and volume were held, and the strain around this Cl reaches its images, so the formation energies may be too high or too low.", "At a charge of −1 it has moved so far that it is really an interstitial beside a vacancy. Only the nearest neighbours are listed, so longer bonds may be left out.", "The remaining notes are on the crystal's structure and ground state.", "Learned potentials relaxed some other structures of this formula and put them higher, and DFT didn't calculate them, so one may still be lower."]}, "run_times": {"this_property": ["Our DFT code, r²SCAN single point, 2 runs (8 atoms): 7 s (80 k-points) and 12 s (288 k-points) on 4 vCPUs (AMD EPYC).", "Our DFT code, r²SCAN single point with band energies, 3 runs (8 atoms, 80 k-points): from 9 s (bands at 42 k-points) to 17 s (bands at 153 k-points) on 4 vCPUs (AMD EPYC), summing to 35 s.", "Our DFT code, HSE06 single point with band energies (8 atoms, 128 k-points, bands at 2 k-points): 60 s on 16 vCPUs (AMD EPYC).", "Our DFT code, r²SCAN single point with band energies (8 atoms, 150 k-points, bands at 4 k-points): 9 s on 4 vCPUs (AMD EPYC).", "Our DFT code, r²SCAN DFPT Γ-point phonons, permittivity and Born charges with their ground state (8 atoms, 180 k-points, further k-points of its own for the field's response): 44 s on 16 vCPUs (AMD EPYC).", "pydefect, finite-size charge corrections, 13 runs: 2 to 3 s each on 4 vCPUs, summing to 29 s.", "Our DFT code, r²SCAN+rVV10 single point, 4 runs (64 atoms, 1 k-point): from 33 s to 74 s (spin-polarised) on 4 vCPUs (Intel Xeon), summing to 3.4 min.", "Our DFT code, r²SCAN+rVV10 single point with band energies (8 atoms, 150 k-points, bands at 4 k-points): 10 s on 4 vCPUs (Intel Xeon).", "Its runs, timed or not, include those on the perfect crystal, and any on an element, but not those behind its hull of competing phases."]}}